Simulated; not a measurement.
{"formula": "Cu2GeS3", "space_group": "Cc", "property": "sound speeds, the Debye temperature, and rough estimates of the thermal conductivity", "method": {"name": "Christoffel's equation for sound, starting from the crystal as relaxed in rVV10", "program": "VASP 6.6.1", "run_in": "rVV10", "by_quantity": ["Debye temperature, longitudinal speed of sound, transverse speed of sound: rVV10, from the elastic constants"], "in_general": "The elastic constants, from strained cells in the ground state's own method, give the speeds and the Debye temperature. Cahill's model gives the conductivity of a glass, and Slack's formula a rough one for the crystal, with no scattering calculated and the anharmonicity guessed from Poisson's ratio. In our test on 51 measured crystals, with r²SCAN's elastic constants, Slack's was typically off by a factor of 2.6, either way. The ground state's own program gives the stresses. Our own scripts fit the elastic constants to them, and apply the published formulas."}, "structure": {"cell": {"a": 6.533, "b": 11.389, "c": 6.58, "beta": 109.16}, "sites": [["Cu", "4a", 0, 0.0835, 0], ["Cu", "4a", 0.0083, 0.2512, 0.4996], ["Ge", "4a", 0.0212, 0.4122, 0.0179], ["S", "4a", 0.3801, 0.0838, 0.1306], ["S", "4a", 0.3835, 0.249, 0.6285], ["S", "4a", 0.3886, 0.4151, 0.1265]], "relaxed_in": "rVV10", "starting_structure": "a calculated one from the Materials Project"}, "values": {"longitudinal_sound_speed_of_a_polycrystal_in_km/s": 5.15, "shear_sound_speed_of_a_polycrystal_in_km/s": 2.71, "Debye_mean_of_the_sound_speeds_in_km/s": 3.0, "highest_sound_speed_in_any_direction_in_km/s": 5.58, "lowest_sound_speed_in_any_direction_in_km/s": 2.13, "acoustic_impedance_of_a_polycrystal_in_MRayl": 21.9, "Debye_temperature_from_the_elastic_constants_in_K": 333, "least_lattice_thermal_conductivity_at_300_K_by_Cahill's_model_in_W/(m_K)": 0.75, "lattice_thermal_conductivity_at_300_K_by_Slack's_formula_in_W/(m_K)": null}, "notes_on_the_results": {"notes": ["Sound, from the elastic constants by VASP's rVV10: in a polycrystal 5.15 km/s lengthwise and 2.71 in shear, from a bulk modulus of 71.0 GPa, a shear modulus of 31.3 GPa and a density of 4.25 g/cm³. Its acoustic impedance is 21.9 MRayl.", "The three waves' speeds in km/s are 5.45, 2.93 and 2.43 along a; 5.42, 3.17 and 2.13 along b; 5.23, 2.79 and 2.45 along c. Over all directions they range from 2.13 to 5.58.", "Debye temperature: 333 K, from a mean speed of 3.00 km/s, which is over the single crystal's directions and weights the slowest waves most.", "Cahill's model gives 0.75 W/(m K) at 300 K for the conductivity that its lattice would have as a glass, which is roughly the least that it could have.", "In rVV10 it is a metal, whose electrons carry and scatter heat, so Slack's estimate is left out."]}, "run_times": {"this_calculation": ["The learned potential PET-OMat, finite-difference Hessian to precondition DFT's relaxation, 8 runs (12 atoms): 9 to 16 s each on 4 vCPUs, summing to 1.7 min.", "VASP, rVV10 relaxation in a fixed cell for the elastic constants, 8 runs (12 atoms, 9×9×9 k-mesh): from 15 min (3 steps) to 64 min (4 steps) on 16 vCPUs, summing to 4.9 h.", "Together these used 79 vCPU-hours."]}}